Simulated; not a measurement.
{"formula": "RbAg4Cl7", "space_group": "Immm", "property": "band gap", "method": {"name": "HSE06, without phonons or spin–orbit coupling", "program": "dft", "known_error": "In our tests HSE06 closed several narrow gaps, of up to 0.3 eV, and an optical one of 0.75 eV. A zero can also be false where the real crystal has a lower symmetry."}, "notes": ["The calculation keeps the crystal's symmetry, so it could miss a gap that needs orbitals or charges to order, or atoms to pair."], "caution": "The crystal's structure or ground state is in some doubt; see the notes after the results.", "values": {"band_gap_eV": 0.0}, "structure": {"cell": {"a": 5.238, "b": 5.258, "c": 20.662}, "sites": [["Rb", "2a", 0, 0, 0], ["Ag", "4i", 0, 0, 0.3809], ["Ag", "4j", 0.5, 0, 0.2491], ["Cl", "2c", 0.5, 0.5, 0], ["Cl", "4i", 0, 0, 0.2546], ["Cl", "4j", 0.5, 0, 0.1169], ["Cl", "4j", 0.5, 0, 0.3824]], "relaxed_in": "r²SCAN+rVV10", "starting_structure": "a calculated one from the Alexandria database"}, "ground_state": {"method": "r²SCAN+rVV10", "program": "dft", "energy_above_hull_meV_per_atom": 19, "band_gap_eV": 0.0, "magnetic_order": "none"}, "notes_on_the_results": {"notes": ["The remaining notes are on the crystal's structure and ground state.", "The crystal's structure is within 0.1 Å of space group I4/mmm.", "The crystal's relaxation began in space group Imm2 with 12 atoms in the primitive cell, and ended within 0.03 Å of the higher symmetry of space group Immm.", "By the formula's charges, there are holes on its Ag or its anions, which r²SCAN+rVV10 may spread too far. So the real crystal may have moments or a gap, as most other salts with such holes do in our calculations."]}, "run_times": {"this_property": ["HSE06 single point with band energies (12 atoms, 64 k-points, bands at 4 k-points): 32 s on 16 vCPUs (AMD EPYC).", "HSE06 single point (12 atoms, 64 k-points): 24 s on 16 vCPUs (AMD EPYC).", "Together these used 15 vCPU-minutes."]}}